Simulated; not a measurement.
{"formula": "Pd2Si", "space_group": "Pnma", "property": "phonon-limited electrical resistivity", "method": {"name": "Harmonic phonons and their coupling to the electrons by linear response in r²SCAN, without spin–orbit coupling, and then the Boltzmann equation, whose result our own script scales to the converged plasma energy", "program": "dft", "known_error": "In our tests it gave 0.35 to 1.6 times the measured resistivities of 37 compounds, and typically 0.85 times."}, "notes": ["The mesh of phonons stands for a supercell 11 Å wide. The electrons' smearing of 0.4 eV, with which the phonons were calculated, can hide a weak charge-density wave. For the sums over the Fermi surface, the phonons and their coupling were interpolated onto a much denser mesh.", "The resistivity that is given without an axis is the inverse of the conductivity's mean over directions, the mean free path is a mean too, and the plasma energy a root mean square.", "In our tests on 20 superconductors, λ in r²SCAN was typically 1.5 times the value inferred from experiment."], "values": {"resistivity_300K_microohm_cm": 18, "resistivity_by_axis_300K_microohm_cm": {"a": 18, "b": 16, "c": 20}, "resistivity_rise_300K_percent_per_K": 0.36, "resistivity_77K_microohm_cm": 3.3, "resistivity_of_8nm_wire_along_best_of_three_axes_300K_microohm_cm": 41, "current_weighted_mean_free_path_300K_nm": 15, "drude_lifetime_300K_fs": 15, "electronic_thermal_conductivity_by_wiedemann_franz_300K_W_per_m_K": 41, "plasma_energy_eV": 4.3, "plasma_energy_by_axis_eV": {"a": 4.6, "b": 4.5, "c": 3.6}, "root_mean_square_fermi_speed_1e6_m_per_s": 0.73, "states_of_both_spins_at_fermi_level_per_eV_per_atom": 0.18, "electron_phonon_coupling_lambda": 0.32, "transport_electron_phonon_coupling": 0.31, "phonon_energy_below_which_half_of_the_transport_coupling_lies_meV": 10, "phonon_energy_below_which_half_of_the_resistivity_at_77K_lies_meV": 9.2}, "measured": ["Measured on Pd2Si (P-62m): plasma energy 2.8 eV (Drude fit to optical constants).", "Measured on Pd2Si (P-62m): resistivity 30 μΩ cm (single crystal, high-purity bulk).", "Measured on Pd2Si (Fe2P type, P-62m): resistivity 18.9 μΩ cm (single crystal, in the basal plane, 298 K).", "Measured on Pd2Si (P-62m): resistivity 13.73 μΩ cm (single crystal, along c, 293 K).", "Measured on Pd2Si (P-62m): resistivity 18.91 μΩ cm (single crystal, in the basal plane, 293 K).", "Measured on Pd2Si (Fe2P type, P-62m): resistivity 13.7 μΩ cm (single crystal, along c, 298 K)."], "structure": {"cell": {"a": 6.299, "b": 3.708, "c": 7.296}, "sites": [["Pd", "4c", 0.0294, 0.25, 0.1582], ["Pd", "4c", 0.1396, 0.25, 0.5707], ["Si", "4c", 0.2516, 0.25, 0.8767]], "relaxed_in": "r²SCAN", "starting_structure": "a calculated one from the Alexandria database"}, "ground_state": {"method": "r²SCAN", "program": "dft", "energy_above_hull_meV_per_atom": 0, "magnetic_order": "none"}, "notes_on_the_results": {"notes": ["In μΩ cm, the resistivity is 1207 times the transport coupling, λ_tr, over the square of the plasma energy in eV, times 0.96 for how fully 300 K excites the phonons, and times 0.89 for the rest: the current favours the states that scatter least, and the bands change within kT of the Fermi level. The rise with temperature and the value at 77 K are by Ziman's formula, which at 77 K lay 10 to 80% above the full Boltzmann equation in our tests.", "The wire is a square one along a, the best of three directions at right angles, whose walls scatter every electron diffusely. Wires in other directions may differ: in our two tests on cubic metals, they gave up to 7% more in NiAl, and about twice as much in ReO₃.", "The mean free path isn't scaled to the converged plasma energy, and its convergence with the mesh for the Fermi surface wasn't checked. With an eighth of the points on the mesh for the Fermi surface, the resistivity comes out 1% lower, and changes by up to 3% along single directions, and the wire's differs by 1%. The full mesh's density of states is within 3% of the converged one. The phonons' own mesh wasn't refined. At q = (0, 0, 0.5), q = (0, 0.5, 0), q = (0, 0.5, 0.5), q = (0.5, 0, 0.5), q = (0.5, 0.5, 0) and q = (0.5, 0.5, 0.5) in the reciprocal axes of the cell that is given, where a distortion would double the primitive cell, the phonons are merely interpolated, so an instability there could be missed."]}, "run_times": {"this_property": ["r²SCAN single point, 2 runs (12 atoms): 8 s (48 k-points) and 26 s (500 k-points) on 4 vCPUs (AMD EPYC).", "r²SCAN relaxation (12 atoms, 224 k-points, 3 steps): 10 s on 16 vCPUs (AMD EPYC).", "r²SCAN DFPT electron–phonon coupling with its ground state, Boltzmann resistivity and Eliashberg equations (12 atoms, 324 k-points, 12-point q-mesh, 6,144-point fine k- and q-mesh): 37 min on 60 vCPUs (Intel Xeon).", "Together these used 37 vCPU-hours."]}}